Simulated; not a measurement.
{"formula": "Zn2SeS", "space_group": "R3m", "property": "point defect", "of": {"defect": "Mn on Zn's site", "site": ["Zn", "3a", 0, 0, 0]}, "method": {"name": "HSE06 supercell at one k-point, with the atoms held where r²SCAN left them after a search in PBEsol, and corrected for its size", "program": "VASP 6.6.1, with our DFT code for the band gap and the permittivities, and pydefect 0.10.1 for the correction", "known_error": "Twelve levels of V to Ni in five semiconductors, none an oxide or halide, lay 0.2 eV too near the valence band on average and up to 0.75."}, "notes": ["Where Mn has a partly filled d or f shell, its levels are less sure, since its structures and spins are r²SCAN's, and a hybrid too can misplace such a shell.", "Only the nearest neighbours are listed, so longer bonds may be left out.", "The remaining notes are on the crystal's structure and ground state.", "The gap in r²SCAN is typically 20 to 30% too narrow, by our tests."], "caution": "Some of these results are doubtful; see the notes after them.", "structure": {"cell": {"a": 3.908, "c": 19.163}, "sites": [["Zn", "3a", 0, 0, 0], ["Zn", "3a", 0, 0, 0.4926], ["Se", "3a", 0, 0, 0.6207], ["S", "3a", 0, 0, 0.1216]], "relaxed_in": "r²SCAN", "starting_structure": "a calculated one from the Materials Project"}, "values": {"host_band_gap_eV": 2.61, "stable_charges": [0], "transition_levels": []}, "ground_state": {"method": "r²SCAN", "program": "our DFT code", "energy_above_hull_meV_per_atom": 13, "magnetic_order": "none"}, "notes_on_the_results": {"notes": ["Charges from +3 to −1 were calculated, in a supercell of 48 atoms whose images lie 10.3 Å apart. There, at one mean-value k-point, away from Γ, VASP relaxed 27 defect structures with PBEsol, and then, with r²SCAN, the best at each charge that the defect held. A relaxation stops, often at its first step in the second functional, once it is predicted to gain under 4 meV more in the first or 8 meV in the second, and that gain is counted. One that runs out of steps may have up to 50 meV left. The size correction (after Kumagai and Oba) uses a static permittivity of 9.0 to 9.1 by axis. Of two sites it is on the one that is lowest at a charge of +3, by 0.52 eV in PBEsol. Its other charges were started only there, and on another site its levels may differ.", "VASP then ran HSE06 on two of the defect's structures and on the perfect cell, with the atoms held. Those are the states that were stable in r²SCAN or might become so, and the hybrid hasn't tested any other charge. The valence-band top is the perfect cell's highest level, moved by r²SCAN's step from its k-point to the true top, and the gap of 2.6 eV is HSE06's by our DFT code.", "The defect is neutral at every Fermi level, with no level found in the gap. No positive state was found to be stable in the gap (though the crossing (+1/0) lies only 0.04 eV inside the valence band). No negative state was found to be stable in the gap.", "Counting from the valence-band top, the study from r²SCAN's energies, in the same gap, has no level in the gap.", "At a charge of 0, with five unpaired electrons and 97% of the atoms' spin on one Mn, it has 1 S at 2.38 Å and 3 Se at 2.50 Å, where Zn had 1 S at 2.33 Å and 3 Se at 2.42 Å.", "HSE06 often makes so wide a gap too narrow, by a few tenths of an eV or, in the widest, by over 2 eV, so levels may lie further from one edge or both than is given, and one just inside the true gap may be missed.", "Another form of this crystal is 3 meV per atom lower, so this one may be unstable to a distortion that this supercell can't hold."]}, "run_times": {"this_property": ["Our DFT code, r²SCAN single point (4 atoms, 108 k-points): 5 s on 4 vCPUs (AMD EPYC).", "Our DFT code, HSE06 single point (4 atoms, 108 k-points): 12 s on 16 vCPUs (AMD EPYC).", "Our DFT code, r²SCAN single point with band energies (4 atoms, 256 k-points, bands at 4 k-points): 6 s on 4 vCPUs (AMD EPYC).", "Our DFT code, r²SCAN DFPT Γ-point phonons, permittivity and Born charges with their ground state (4 atoms, 196 k-points, further k-points of its own for the field's response): 41 s on 4 vCPUs (AMD EPYC).", "pydefect, finite-size charge corrections, 28 runs: 2 to 4 s each on 4 vCPUs (AMD EPYC), summing to 72 s.", "Its runs, timed or not, include those on the perfect crystal, and the semilocal search for the defect's structures."]}}